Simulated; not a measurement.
{"formula": "HgPuV2O8", "space_group": "C2/m", "property": "relaxed structure and formation energy", "method": {"name": "r²SCAN", "program": "dft", "known_error": "On compounds of Pa to Cm in our tests, with or without rVV10, it missed over 50 measured formation enthalpies by 0.07 to 0.08 eV per atom and 147 volumes by 2.2% on average."}, "notes": ["A learned potential took the relaxation's first steps, and DFT finished it. No distortion of lower symmetry was looked for, except any that an order of spins or orbitals brings, so the crystal may be unstable against one.", "The values with spin–orbit coupling rest on a further run, with no atom moved and the spins started along c. All the others leave it out. With Pa to Cm we haven't tested the coupling's effect on the formation energy against measurement, and it can differ much between functionals and between programs.", "The hull is built from a list of measured and predicted phases of these elements, in the same method. Most of those were relaxed by a learned potential and then loosely by DFT, which in a few left the potential's cell as it was.", "In our tests the cohesive energies of 22 transition metals missed by 0.4 eV per atom on average, and a compound carries its elements' errors in proportion.", "In our tests the cohesive energies of Th to Cm missed by up to 1 eV per atom.", "The density takes Pu's mass number as 244.", "A label such as O1 counts that element's sites, in the structure's order.", "Through its 6 O, Hg shares edges with 2 Pu, and corners with 6 V. Through its 6 O, Pu shares edges with 2 Hg, and corners with 6 V. Through its 4 O, V shares corners with 3 Hg and 3 Pu.", "Our list of phases has no other structure of this formula, so none was compared.", "A partly filled 5f shell has several states in r²SCAN, and a calculation can end in one that is up to 0.1 eV per atom above the lowest, with another gap and another ranking of the magnetic orders.", "The moments on plutonium are the spins alone, without the orbital moment, which opposes the spin and is usually as large or larger. The real moments on plutonium, and their order, may be quite different, or they may vanish.", "Plutonium has no stable isotope, so this crystal is radioactive.", "With spin–orbit coupling a gap in r²SCAN is usually too narrow, so it needn't be nearer the real one than the gap without.", "r²SCAN can choose the wrong magnetic order, or give one to a crystal that really has none."], "caution": "Some of these results are doubtful; see the notes after them.", "structure": {"cell": {"a": 9.027, "b": 5.862, "c": 7.718, "beta": 97.35}, "sites": [["Hg", "2a", 0, 0, 0], ["Pu", "2c", 0, 0, 0.5], ["V", "4i", 0.3357, 0, 0.275], ["O", "4i", 0.2208, 0, 0.0818], ["O", "4i", 0.2365, 0, 0.4453], ["O", "8j", 0.054, 0.2579, 0.7095]], "relaxed_in": "r²SCAN", "before_relaxation": {"source": "a calculated one from the Alexandria database", "space_group": "C2/m", "cell": {"a": 9.28, "b": 5.955, "c": 8.009, "beta": 99.57}, "sites": [["Hg", "2a", 0, 0, 0], ["Pu", "2c", 0, 0, 0.5], ["V", "4i", 0.3293, 0, 0.2793], ["O", "4i", 0.2194, 0, 0.0794], ["O", "4i", 0.2228, 0, 0.4346], ["O", "8j", 0.0603, 0.2576, 0.697]]}}, "values": {"formation_energy_eV_per_atom": -2.41, "energy_above_hull_meV_per_atom": 24, "cohesive_energy_eV_per_atom": 5.39, "band_gap_eV": 1.28, "gap_is_direct": true, "least_direct_gap_eV": 1.28, "density_g_per_cm3": 5.53, "volume_Å3_per_atom": 16.87, "magnetic_order": "ferromagnetic", "kind_of_order_is_decided_in_this_method": false, "net_moment_μB_per_formula_unit": 4.0, "formation_energy_with_spin_orbit_eV_per_atom": -2.423, "band_gap_with_spin_orbit_eV": 1.17, "dimensions_of_bonding": 3, "is_polar": false, "nearest_neighbours_Å": {"V–O": 1.68, "Hg–O": 2.01, "Pu–O": 2.22}, "neighbours": {"Hg": "6 O (2 at 2.01 and 4 at 2.80 Å, the nearest two 180° apart)", "Pu": "6 O (4 at 2.22 and 2 at 2.23 Å) [PuO₆ octahedron, angles 86 to 94°]", "V": "4 O (1 at 1.68, 1 at 1.70 and 2 at 1.73 Å) [VO₄ tetrahedron]", "O1": "1 V at 1.70 Å and 1 Hg at 2.01 Å (V–O–Hg 138°)", "O2": "1 V at 1.68 Å and 1 Pu at 2.23 Å", "O3": "1 V at 1.73 Å, 1 Pu at 2.22 Å and 1 Hg at 2.80 Å"}, "shortest_distances_of_other_pairs_Å": {"Hg–V": 3.47, "Pu–V": 3.63, "Hg–Pu": 3.86}, "lowest_mixture_of_other_formulas": [{"formula": "HgV2O6", "space_group": "Pbca", "share_of_atoms": 0.75, "formation_energy_eV_per_atom": -2.052, "structure_is_from": "the Materials Project"}, {"formula": "PuO2", "space_group": "Fm-3m", "share_of_atoms": 0.25, "formation_energy_eV_per_atom": -3.581, "structure_is_from": "the Materials Project"}], "energy_above_that_mixture_meV_per_atom": 24}, "notes_on_the_results": {"notes": ["The formation energy is relative to solid Hg, distorted δ-Pu (not its usual form, antiferromagnetic in r²SCAN, unlike the real metal), bcc V and O₂ molecules.", "The magnetic order is undecided, since the lowest states are too close to rank with confidence.", "The band gap is direct, at the zone-boundary point k = (0.5, 0.5, −0.5). Both edges of the gap belong to the majority spin. The conduction bands are as low at a point near k = (0.04, 0.36, −0.5), to within 0.01 eV. r²SCAN puts the filled 5f levels of plutonium too high and the empty ones too low, so the real gap may be much wider than r²SCAN's, as it was by 1.5 to 2 eV in our tests of three dioxides. Here k is in the reciprocal axes of the conventional cell."]}, "run_times": {"relaxation_and_ground_state": ["The learned potential PET-OMat, first guess at the structure, which DFT may not use (12 atoms): 7 s on 4 vCPUs (AMD EPYC).", "r²SCAN single point, 7 runs (spin-polarised): from 18 s (12 atoms, 36 k-points, light settings) to 71 s (12 atoms, 48 k-points) on 4 vCPUs (Intel Xeon), summing to 4.4 min.", "r²SCAN single point, 6 runs (spin-polarised): from 13 s (24 atoms, 16 k-points, light settings) to 39 s (24 atoms, 98 k-points) on 16 vCPUs, summing to 2.6 min.", "r²SCAN relaxation (12 atoms, 48 k-points, spin-polarised, 10 steps): 43 s on 16 vCPUs (AMD EPYC).", "r²SCAN single point with band energies, 2 runs (12 atoms, 196 k-points, spin-polarised): 19 s (bands at 107 k-points) and 20 s (bands at 82 k-points) on 16 vCPUs (AMD EPYC).", "r²SCAN single point with band energies (12 atoms, 36 k-points, bands at 17 k-points, spin-polarised): 56 s on 4 vCPUs (Intel Xeon).", "r²SCAN+SOC single point with band energies, 2 runs (12 atoms, 36 k-points): 92 s (bands at 17 k-points) and 3.1 min (with a search for the band edges over many further k-points) on 16 vCPUs (AMD EPYC).", "Together these used 2.6 vCPU-hours."]}}